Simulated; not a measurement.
{"formula": "CrF4", "space_group": "C2/c", "property": "band gap", "method": {"name": "HSE06, without phonons or spin–orbit coupling", "program": "dft", "known_error": "In our tests on 44 magnetic insulators of 3d metals, HSE06 missed the measured gap, mostly an edge of absorption, by 0.7 eV on average, and was usually too wide."}, "notes": ["Excitations within a partly filled d shell can absorb light far below this gap.", "Coordinates of k are in the reciprocal axes of the conventional cell.", "The remaining notes are on the crystal's structure and ground state.", "r²SCAN+U+rVV10 can choose the wrong magnetic order, or give one to a crystal that really has none."], "values": {"band_gap_eV": 3.29, "gap_type": "indirect, but nearly direct", "valence_top_at": "Γ", "conduction_bottom_at": "zone-boundary point k = (0.5, 0.5, −0.5)", "least_direct_gap_eV": 3.3, "least_direct_gap_at": "zone-boundary point k = (0.5, 0.5, −0.5)", "sizes_of_the_largest_moments_within_atomic_spheres_μB": {"Cr": 1.56}}, "structure": {"cell": {"a": 14.182, "b": 9.485, "c": 7.118, "beta": 102.51}, "sites": [["Cr", "8f", 0.0028, 0.2398, 0.4971], ["Cr", "8f", 0.1913, 0.4978, 0.6156], ["F", "4e", 0, 0.3174, 0.25], ["F", "4e", 0, 0.8222, 0.25], ["F", "8f", 0.0664, 0.1008, 0.103], ["F", "8f", 0.0669, 0.4106, 0.6058], ["F", "8f", 0.109, 0.3503, -0.0011], ["F", "8f", 0.1143, 0.1683, 0.5101], ["F", "8f", 0.1855, 0.4298, 0.3617], ["F", "8f", 0.2098, 0.0976, 0.8906], ["F", "8f", 0.2443, 0.346, 0.7133]], "relaxed_in": "r²SCAN+U+rVV10 (U = 1 eV on Cr)", "starting_structure": "a measured one from the Crystallography Open Database"}, "ground_state": {"method": "r²SCAN+U+rVV10", "program": "dft", "energy_above_hull_meV_per_atom": 0, "band_gap_eV": 1.32, "magnetic_order": "antiferromagnetic"}, "notes_on_the_results": {"notes": ["The remaining notes are on the crystal's structure and ground state.", "Its volume ends 6% smaller than in the measured structure from which it began. The calculation leaves out thermal and zero-point expansion."]}, "run_times": {"this_property": ["HSE06 single point with band energies (40 atoms, 18 k-points, bands at 5 k-points, spin-polarised): 1.7 min on 32 vCPUs (AMD EPYC)."]}}